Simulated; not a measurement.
{"formula": "ZnInGaO4", "crystal": "ordered InGaZnO4", "space_group": "R3m", "property": "how much a point defect lowers the lattice thermal conductivity", "of": {"defect": "a vacancy on O's site", "site": "3a (0, 0, 0.9232)", "charge": 2, "unpaired_electrons": 0, "masses_amu": {"O": 16.0}, "1e20_per_cm3_as_percent_of_the_atoms": 0.12}, "series": ["Defects on O's site in ordered InGaZnO4, at a charge of +2, as scatterers of heat", "A vacancy on O's site in ordered InGaZnO4, at 3a (0, 0, 0.9232), at each charge, as a scatterer of heat", "A vacancy on O's site in different crystals, at a charge of +2, as a scatterer of heat"], "method": {"programs": "VASP 6.6.1 for the forces, phono3py 4.13 for three-phonon scattering and the Boltzmann equation, FourPhonon 1.3 for four-phonon scattering, and our own scripts for the sum over the three lowest branches, isotope scattering (by Tamura's formula), relaxations, force constants and T-matrix", "steps": ["The defect was relaxed in r²SCAN from only 3 starting structures, which ended within 0.01 eV of each other, and the lowest was kept, so a lower structure may have been missed. Its charge and spin were chosen to give a closed shell, and we haven't checked that this charge is the stable one at any Fermi level.", "It was relaxed in r²SCAN in supercells of 63 and 175 sites, and from r²SCAN's structure in HSE06 and in PBEsol in 63, each at that method's own lattice constants, in a uniform background charge. Its distances and stretching constants are given for the large supercell in r²SCAN, and for the small one in the other two.", "In each of those, force constants were calculated for the first neighbours of the vacant site, and for any far-moved or spin-bearing atoms and their neighbours, by moves of ±0.02 Å, with symmetry used for equivalent atoms. In r²SCAN's small supercell that was done for the nearest 16 atoms, out to about the second neighbours, and every method takes the outer ones' part from there. HSE06 and PBEsol take the change from the small supercell to the large one from r²SCAN. Further out, to about 9 Å, the change in the force constants comes from the defect's strain and the pure crystal's third-order constants.", "Each phonon's rate of scattering is the T-matrix's, which holds to all orders for one defect in an endless crystal (after Mingo and others, 2010). It's averaged over the defect's orientations, multiplied by the concentration, and added to the phonon's other rates. A rate that is given for a frequency is a weighted mean over the phonons within about 12% of it, each scaled to it as the fourth power (or within about 20% and as the square, for the pure crystal's). So near a sharp resonance it can be far from the rate at that very frequency. Mass and bonds interfere, so their separate parts don't add up to the whole. A resonance here is a frequency at which one scattering channel's phase shift rises through an odd multiple of π/2, where that channel scatters as strongly as it can. It may be sharp or very broad, and is counted only if the shift goes on by at least 0.1π before it falls back. The shifts are found with the crystal's spectrum smoothed over about 0.2% of its highest frequency, so a resonance that needs a sharper feature of that spectrum, such as a flat band's edge, isn't counted. In 200 tests on coarser grids of frequencies and wavevectors, 96% gave the same result within 3%. In the others the lowest resonance moved by up to 60%, or was found on only one grid.", "The pure crystal was relaxed in each method, at 0 K and with no thermal expansion. HSE06's was relaxed in r²SCAN with the hybrid's change in the forces and stress added, as found in a supercell of 63 atoms.", "Its harmonic force constants come from moving each atom by ±0.02 Å, in r²SCAN in a supercell of 224 atoms. HSE06's and PBEsol's are those, plus the method's own difference from r²SCAN in 63 atoms. Each supercell has one k-point, away from Γ, and a cutoff of 420 eV. The dipoles' long-range part has VASP's Born charges in PBEsol, and the electronic permittivity in r²SCAN from our DFT code. It's multiplied by 1.07 in HSE06 and 0.89 in PBEsol, as fitted to their distant force constants.", "Its third- and fourth-order constants were fitted to the forces in small, randomly shaken supercells, in r²SCAN and in PBEsol. HSE06 has no fit of its own. It takes r²SCAN's, with the third order multiplied by 0.97, the ratio of the two methods' cubic forces in one shaken supercell.", "The conductivity is the lattice's alone, with three-phonon, four-phonon and natural isotope scattering, and is a mean over directions unless one is named. Relaxation times were summed over a mesh of 4,761 wavevectors, except in the three lowest branches, which our own script summed over 6,000 distinct ones that crowd towards Γ. There the three- and four-phonon rates are interpolated, with the three-phonon ones near Γ calculated on meshes two and four times as fine. For longer waves than were calculated, both are taken to fall as the square of the frequency. What the full solution of the Boltzmann equation adds to the relaxation times' result was taken from a mesh of 729 wavevectors, and the tunnelling between branches was added."], "known_error": "This method missed our pass mark against measurements at 300 K. For 11 impurities that give few free carriers, r²SCAN's added thermal resistivity is typically off by a factor of 1.6, either way, where the mark was 1.5. The worst three are off by 2.5 to 3, and the conductivity itself typically by 22%. Of 21 pairs of their samples that differ clearly, 15 are in the right order. A twelfth impurity gave no result. No oxide is in that check. It's much worse for dopants that give free carriers. For five in Si, 3C-SiC and GaN, the measured added resistivity is typically four times r²SCAN's, and can be far more, probably because the carriers' own scattering is left out. So these values aren't those of a crystal with that many free carriers. The change in the force constants is cut off beyond the nearest atoms, in every method alike. Against r²SCAN's own forces for a frozen sound wave, on ten dopants, that put the bonds' part of the scattering off by about 10% in the middle of the acoustic band, and by a typical factor of 1.5 (2.7 at worst) at the lowest frequencies tested, either way. Against published calculations of 12 defects, r²SCAN's added resistivity is within 40% for nine. For three shallow dopants it's about two to four times smaller than theirs, which we haven't explained."}, "results": {"r²SCAN": {"mean_conductivity_at_300_K_without_free_carriers_W_per_m_K": {"pure": 24.6, "1e17 per cm³": 24.6, "1e18 per cm³": 24.6, "1e19 per cm³": 23.9, "1e20 per cm³": 20.2, "1e21 per cm³": 11.9}, "defects_per_cm3_that_lower_it_by": {"a tenth": 4.4e+19, "half": 8.9e+20}, "with_1e20_defects_per_cm3": {"fall_at_300_K_percent": 18, "added_thermal_resistivity_at_300_K_m_K_per_kW": 8.9, "other_conductivities_W_per_m_K": {"across c, at 300 K": {"pure": 27.8, "with_defects": 22.5}, "along c, at 300 K": {"pure": 18.2, "with_defects": 15.6}, "at 200 K": {"pure": 43.5, "with_defects": 32.3}, "at 400 K": {"pure": 17.2, "with_defects": 14.9}, "at 600 K": {"pure": 10.6, "with_defects": 9.64}, "with boundaries that limit free paths to 20 nm, at 300 K": {"pure": 5.76, "with_defects": 5.02}, "with boundaries that limit free paths to 100 nm, at 300 K": {"pure": 10.4, "with_defects": 8.35}, "with boundaries that limit free paths to 1000 nm, at 300 K": {"pure": 17.0, "with_defects": 13.2}}, "below_which_half_of_the_heat_is_carried_by_relaxation_times_at_300_K": {"frequency_THz": {"pure": 1.7}, "free_path_nm": {"pure": 180}}, "mean_scattering_rates_of_phonons_at_300_K_per_ns": {"0.5 THz": {"by_the_defects": 0.031, "in_the_pure_crystal": 1.8}, "1 THz": {"by_the_defects": 0.55, "in_the_pure_crystal": 8.0}, "1.5 THz": {"by_the_defects": 3.3, "in_the_pure_crystal": 21}, "2 THz": {"by_the_defects": 13, "in_the_pure_crystal": 37}, "3 THz": {"by_the_defects": 52, "in_the_pure_crystal": 130}, "4 THz": {"by_the_defects": 63, "in_the_pure_crystal": 170}}}, "lowest_resonance": {"frequency_THz": 2.3}, "the_neighbours_of_the_empty_site": [{"to": "1 Zn", "distance_Å": 2.33}, {"to": "3 In", "distance_Å": 2.42}], "O's_neighbours_in_the_pure_crystal": [{"to": "1 Zn", "distance_Å": 1.97, "stretching_constant_eV_per_Å2": 5.5}, {"to": "3 In", "distance_Å": 2.19, "stretching_constant_eV_per_Å2": 4.4}]}, "HSE06": {"mean_conductivity_at_300_K_without_free_carriers_W_per_m_K": {"pure": 25.5, "1e17 per cm³": 25.5, "1e18 per cm³": 25.4, "1e19 per cm³": 24.8, "1e20 per cm³": 21.1, "1e21 per cm³": 12.5}, "defects_per_cm3_that_lower_it_by": {"a tenth": 4.7e+19, "half": 9.4e+20}, "with_1e20_defects_per_cm3": {"fall_at_300_K_percent": 17, "added_thermal_resistivity_at_300_K_m_K_per_kW": 8.2, "other_conductivities_W_per_m_K": {"across c, at 300 K": {"pure": 28.7, "with_defects": 23.4}, "along c, at 300 K": {"pure": 19.1, "with_defects": 16.4}, "at 200 K": {"pure": 44.8, "with_defects": 33.6}, "at 400 K": {"pure": 17.8, "with_defects": 15.4}, "at 600 K": {"pure": 11.0, "with_defects": 10.0}, "with boundaries that limit free paths to 20 nm, at 300 K": {"pure": 5.88, "with_defects": 5.12}, "with boundaries that limit free paths to 100 nm, at 300 K": {"pure": 10.7, "with_defects": 8.61}, "with boundaries that limit free paths to 1000 nm, at 300 K": {"pure": 17.4, "with_defects": 13.7}}, "below_which_half_of_the_heat_is_carried_by_relaxation_times_at_300_K": {"frequency_THz": {"pure": 1.7}, "free_path_nm": {"pure": 180}}, "mean_scattering_rates_of_phonons_at_300_K_per_ns": {"0.5 THz": {"by_the_defects": 0.03, "in_the_pure_crystal": 1.7}, "1 THz": {"by_the_defects": 0.51, "in_the_pure_crystal": 8.2}, "1.5 THz": {"by_the_defects": 3.0, "in_the_pure_crystal": 20}, "2 THz": {"by_the_defects": 9.3, "in_the_pure_crystal": 35}, "3 THz": {"by_the_defects": 52, "in_the_pure_crystal": 120}, "4 THz": {"by_the_defects": 69, "in_the_pure_crystal": 170}}}, "lowest_resonance": {"frequency_THz": 2.5}, "the_neighbours_of_the_empty_site": [{"to": "1 Zn", "distance_Å": 2.33}, {"to": "2 In", "distance_Å": 2.41}, {"to": "1 In", "distance_Å": 2.42}], "O's_neighbours_in_the_pure_crystal": [{"to": "1 Zn", "distance_Å": 1.98, "stretching_constant_eV_per_Å2": 5.2}, {"to": "3 In", "distance_Å": 2.19, "stretching_constant_eV_per_Å2": 4.2}]}, "PBEsol": {"mean_conductivity_at_300_K_without_free_carriers_W_per_m_K": {"pure": 23.3, "1e17 per cm³": 23.3, "1e18 per cm³": 23.3, "1e19 per cm³": 22.7, "1e20 per cm³": 19.3, "1e21 per cm³": 11.5}, "defects_per_cm3_that_lower_it_by": {"a tenth": 4.6e+19, "half": 9.6e+20}, "with_1e20_defects_per_cm3": {"fall_at_300_K_percent": 17, "added_thermal_resistivity_at_300_K_m_K_per_kW": 9.1, "other_conductivities_W_per_m_K": {"across c, at 300 K": {"pure": 26.2, "with_defects": 21.4}, "along c, at 300 K": {"pure": 17.5, "with_defects": 15.0}, "at 200 K": {"pure": 41.0, "with_defects": 30.8}, "at 400 K": {"pure": 16.3, "with_defects": 14.1}, "at 600 K": {"pure": 10.2, "with_defects": 9.27}, "with boundaries that limit free paths to 20 nm, at 300 K": {"pure": 5.48, "with_defects": 4.78}, "with boundaries that limit free paths to 100 nm, at 300 K": {"pure": 9.81, "with_defects": 7.93}, "with boundaries that limit free paths to 1000 nm, at 300 K": {"pure": 16.0, "with_defects": 12.6}}, "below_which_half_of_the_heat_is_carried_by_relaxation_times_at_300_K": {"frequency_THz": {"pure": 1.6}, "free_path_nm": {"pure": 190}}, "mean_scattering_rates_of_phonons_at_300_K_per_ns": {"0.5 THz": {"by_the_defects": 0.032, "in_the_pure_crystal": 1.9}, "1 THz": {"by_the_defects": 0.56, "in_the_pure_crystal": 8.4}, "1.5 THz": {"by_the_defects": 3.5, "in_the_pure_crystal": 22}, "2 THz": {"by_the_defects": 20, "in_the_pure_crystal": 40}, "3 THz": {"by_the_defects": 48, "in_the_pure_crystal": 120}, "4 THz": {"by_the_defects": 59, "in_the_pure_crystal": 190}}}, "lowest_resonance": {"frequency_THz": 2.2}, "the_neighbours_of_the_empty_site": [{"to": "1 Zn", "distance_Å": 2.29}, {"to": "2 In", "distance_Å": 2.4}, {"to": "1 In", "distance_Å": 2.42}], "O's_neighbours_in_the_pure_crystal": [{"to": "1 Zn", "distance_Å": 1.97, "stretching_constant_eV_per_Å2": 5.4}, {"to": "3 In", "distance_Å": 2.19, "stretching_constant_eV_per_Å2": 4.2}]}}, "agreement": "At 300 K, 1e20 of these defects per cm³ lower the mean conductivity by 18% in r²SCAN, 17% in HSE06 and 17% in PBEsol. So the methods agree closely on the added resistivity, whose largest value is 1.10 times the smallest. The lowest resonance is at 2.3 THz in r²SCAN, 2.5 THz in HSE06 and 2.2 THz in PBEsol.", "structure": {"host": {"cell_in_Å": {"r²SCAN": {"a": 3.317, "c": 25.809}, "HSE06": {"a": 3.313, "c": 25.837}, "PBEsol": {"a": 3.317, "c": 25.791}}, "sites_in_r²SCAN": [["Zn", "3a", 0.0, 0.0, -0.0004], ["In", "3a", 0.0, 0.0, 0.2153], ["Ga", "3a", 0.0, 0.0, 0.4313], ["O", "3a", 0.0, 0.0, 0.0973], ["O", "3a", 0.0, 0.0, 0.3548], ["O", "3a", 0.0, 0.0, 0.507], ["O", "3a", 0.0, 0.0, 0.9232]], "starting_structure": "a calculated one from the Materials Project"}, "nearby_atoms_in_r²SCAN_in_Å_from_the_empty_site_with_x_along_a_and_y_in_the_plane_of_a_and_b": [["Zn", 0.0, 0.0, 2.32], ["In", -1.81, -1.05, -1.23], ["In", 0.0, 2.09, -1.23], ["In", 1.81, -1.05, -1.23], ["O", 1.59, 0.92, -2.04], ["O", -1.59, 0.92, -2.04], ["O", 0.0, -1.83, -2.04], ["O", -1.66, -0.96, 2.51], ["O", 0.0, 1.92, 2.51], ["O", 1.66, -0.96, 2.51], ["O", 1.67, -2.84, -0.02], ["O", 1.62, 2.87, -0.02], ["O", -1.62, 2.87, -0.02], ["O", 3.29, -0.03, -0.02], ["O", -3.29, -0.03, -0.02], ["O", -1.67, -2.84, -0.02]]}, "notes": {"on all the methods": ["These values are for this defect alone, spread at random, with no clusters or precipitates. The higher concentrations may be far more than the crystal can dissolve.", "A charged defect comes with free carriers or with other defects that balance its charge, and their own scattering is left out, as is any heat that carriers conduct. For a shallow dopant, the free carriers can scatter more than the dopant does.", "The charge's pull on the ions is included only within the supercell. In 16 tests in r²SCAN, carrying it on to 11 Å by Coulomb's law typically raised the added resistivity by about 10% (from −4 to +21%), so it's probably a little low here, unless other charges screen that pull. The rates at the lowest frequencies typically rose by half, and at most nearly threefold, while some others fell. In 56 more tests it moved the lowest resonance by over 10% in about a tenth, and at most by a factor of two.", "In r²SCAN the defect has less symmetry in the small supercell than in the large one. So where HSE06 and PBEsol split neighbours or stiffnesses that are alike in r²SCAN, that's probably their small supercell's doing.", "Spin–orbit coupling is left out.", "In r²SCAN, the added resistivity at 1e20 per cm³ changes by 0.15% without the finest mesh of wavevectors, by relaxation times, and by 13% if the second neighbours' own force constants come from the strain alone.", "The real material's atoms are disordered, which scatters phonons strongly. This ordered model conducts much better, so a defect lowers its conductivity by a larger share.", "The pure crystal's own force constants and scattering rates were calculated once beforehand, in 1,491 core-hours, which the runs below leave out.", "VASP prints its BRMIX warning once in a charged cell's first, rough run, since that starts from neutral atoms' density. That one is harmless."]}, "run_times": ["r²SCAN relaxation in VASP, 3 runs (62 atoms): 1,045 to 1,429 s each on 16 vCPUs (AMD EPYC, Intel Xeon).", "r²SCAN force constants in VASP, 2 runs (62 atoms): 2,956 to 3,109 s each on 16 vCPUs (AMD EPYC).", "the change in the force constants, and the supercell's stability, 4 runs: 1 to 2 s each on 4 vCPUs (AMD EPYC, Intel Xeon).", "r²SCAN relaxation in VASP, 2 runs (174 atoms): 1,065 to 2,825 s each on 32 vCPUs (AMD EPYC, Intel Xeon).", "r²SCAN force constants in VASP, 4 runs (174 atoms): 2,225 to 4,358 s each on 32 vCPUs (AMD EPYC, Intel Xeon).", "the T-matrix, and the Boltzmann equation in phono3py, 3 runs: 168 to 241 s each on 16 vCPUs (AMD EPYC, Intel Xeon).", "the scattering's phase shifts, for any resonances, 3 runs: 81 to 87 s each on 16 vCPUs (AMD EPYC).", "HSE06 relaxation in VASP (62 atoms): 1,559 s on 16 vCPUs (AMD EPYC).", "HSE06 force constants in VASP, 3 runs (62 atoms): 1,454 to 2,543 s each on 16 vCPUs (AMD EPYC, Intel Xeon).", "PBEsol relaxation in VASP (62 atoms): 225 s on 16 vCPUs (AMD EPYC).", "PBEsol force constants in VASP (62 atoms): 653 s on 16 vCPUs (Intel Xeon)."]}